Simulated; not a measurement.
{"formula": "MoS2", "space_group": "P6_3/mmc", "property": "point defect", "of": {"defect": "F on S's site"}, "method": {"name": "HSE06 supercell at one k-point, with the atoms relaxed from where r²SCAN+rVV10 left them after a search in PBEsol, and corrected for its size, with r²SCAN+rVV10's changes of energy in a larger supercell of 114 atoms", "program": "VASP 6.6.1, with our DFT code for the band gap and the permittivities, and pydefect 0.10.1 for the correction", "known_error": "Twenty donors' levels were 0.13 eV from measured ones on average, but the eight deeper than 0.1 eV were 0.3 off and the worst 1.2; those tests had no larger supercell and no relaxation in the hybrid."}, "notes": ["Charges from +1 to −1 were calculated, in a supercell of 54 atoms whose images lie 9.5 Å apart. There, at one mean-value k-point, away from Γ, VASP relaxed eight defect structures with PBEsol, and then, with r²SCAN+rVV10, the best at each charge that the defect held. A relaxation stops, often at its first step in the second functional, once it is predicted to gain under 4 meV more in the first or 8 meV in the second, and that gain is counted. One that runs out of steps may have up to 50 meV left. The size correction (after Kumagai and Oba) uses a static permittivity of 5.8 to 14.8 by axis.", "Only the nearest neighbours are listed, so longer bonds may be left out."], "caution": "Some of these results are doubtful; see the notes after them.", "values": {"host_band_gap_eV": 1.44, "stable_charges": [1, 0, -1], "transition_levels": [{"charges": "+1/0", "above_valence_band_eV": 0.55, "below_conduction_band_eV": 0.89}, {"charges": "0/-1", "above_valence_band_eV": 1.41, "below_conduction_band_eV": 0.04}], "capture_of_a_carrier": {"charge_before": 1, "captures": "electron", "zero_phonon_line_eV": 0.89, "relaxation_energy_eV": 0.35, "mean_phonon_energy_meV": 22, "huang_rhys_factor": 15.9, "classical_barrier_to_nonradiative_capture_eV": 0.21, "emission_peak_if_radiative_eV": 0.54, "emission_width_at_300_K_eV": 0.33}}, "structure": {"cell": {"a": 3.173, "c": 12.435}, "sites": [["Mo", "2c", "1/3", "2/3", 0.25], ["S", "4f", "1/3", "2/3", 0.6249]], "relaxed_in": "r²SCAN+rVV10", "starting_structure": "a measured one from the Crystallography Open Database"}, "ground_state": {"method": "r²SCAN+rVV10", "program": "our DFT code", "energy_above_hull_meV_per_atom": 0, "magnetic_order": "none"}, "notes_on_the_results": {"notes": ["VASP then relaxed the perfect cell and three of the defect's structures in HSE06, on the same lattice but without dispersion forces. The perfect cell's atoms moved by up to 0.02 Å, which gained 0.18 eV, and the defect's structures were given the same moves beforehand. The valence-band top is the perfect cell's highest level, moved by r²SCAN's step from its k-point to the true top. The gap of 1.44 eV is HSE06's by our DFT code on r²SCAN's structure, less the 0.03 eV by which relaxing narrowed it at the cell's k-point.", "With r²SCAN+rVV10, VASP also relaxed the states that are stable or nearly so in a larger supercell, of 114 atoms whose images lie 13.8 Å apart, and corrected them likewise. That changed their energies by −0.09 eV at +1, +0.03 eV at 0 and −0.03 eV at −1. HSE06 wasn't run in that cell, and its energies at those charges are given the same changes. A still larger cell might move a level by up to as much again, either way.", "As the Fermi level rises through the gap, the defect's charge goes from +1 to 0, then −1. (+1/0) lies 0.55 eV above the valence-band top and 0.89 eV below the conduction-band bottom. (0/−1) lies 1.41 eV above the valence-band top and 0.04 eV below the conduction-band bottom.", "Counting from the valence-band top, the study from r²SCAN+rVV10's energies, in HSE06's gap of 1.47 eV on r²SCAN's structure, has (+1/0) at 0.73 eV; (0/−1) at 1.36 eV.", "At a charge of +1, it has 3 Mo at 2.20 Å, where S had 3 Mo at 2.39 Å, and lies 0.3 Å off the site. At a charge of 0, with one unpaired electron and 77% of the atoms' spin on one Mo, it has 2 Mo at 2.14 Å, where S had 3 Mo at 2.39 Å, and lies 0.3 Å off the site. At a charge of −1, it has 2 Mo at 2.14 Å, where S had 3 Mo at 2.39 Å, and lies 0.5 Å off the site.", "The defect's own relaxation in HSE06 gained 0.00 eV at +1, 0.01 eV at 0 and 0.01 eV at −1.", "At a charge of +1 the defect can capture an electron from the conduction-band bottom, which frees 0.89 eV. The atoms then move, by 2.4 amu^½ Å in mass-weighted distance, and give 0.35 eV to phonons, so the emission peaks at 0.54 eV. By the forces that set off that motion, the phonons' mean energy is 22 meV, and so the Huang–Rhys factor is 16. That makes the band 0.21 eV wide at half its height in the cold, and 0.33 eV at 300 K. The two states' parabolas cross 0.21 eV up, which is the classical barrier to capture without light. Any error in HSE06's gap passes into these energies. Stiff modes rule the phonons' mean energy, so the Huang–Rhys factor is a lower bound. In our one test, HSE06 put the emission of C in GaN 0.6 eV too low.", "The level (0/−1) lies so near the conduction-band bottom that the charge −1 may not be stable.", "The remaining notes are on the crystal's structure and ground state.", "At its size, the gap in r²SCAN+rVV10 is typically 20 to 40% too narrow, by our tests, and can be under half the real one."]}, "run_times": {"this_property": ["Our DFT code, r²SCAN single point, 2 runs (6 atoms): 4 s (98 k-points) and 9 s (432 k-points) on 4 vCPUs (Intel Xeon).", "Our DFT code, r²SCAN single point with band energies, 4 runs (6 atoms): from 7 s (98 k-points, bands at 8 k-points) to 11 s (98 k-points, bands at 79 k-points) on 4 vCPUs (Intel Xeon), summing to 34 s.", "Our DFT code, HSE06 single point with band energies (6 atoms, 243 k-points, bands at 4 k-points): 47 s on 16 vCPUs (Intel Xeon).", "Our DFT code, r²SCAN DFPT Γ-point phonons, permittivity and Born charges with their ground state (6 atoms, 243 k-points, 243-point k-mesh for the density and further k-points of its own for the field's response): 12 s on 16 vCPUs (Intel Xeon).", "pydefect, finite-size charge corrections, 12 runs: 2 to 3 s each on 4 vCPUs, summing to 25 s.", "Its runs, timed or not, include those on the perfect crystal, and the semilocal search for the defect's structures."]}}